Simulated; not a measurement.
{"formula": "Ti2Pd3In2", "space_group": "R-3m", "property": "Bader charges", "method": {"name": "r²SCAN, with Bader's analysis of the density", "program": "our DFT code", "known_error": "In our tests on over 100 crystals, our DFT code's and VASP's mean charges of an element differed by 0.01 e in the median, and by about 0.3 e at most, in perchlorates, where our DFT code's match a calculation with all the electrons."}, "notes": ["Sites are numbered by element in the order of the structure's list, and are given only where an element's atoms differ by 0.05 e or more.", "A Bader charge is not an oxidation state: in a salt it's usually smaller, and in an alloy it also counts how the atoms share the space.", "Our own script averages the atoms' charges, and gives any maximum of the density on a bond between two like atoms of a non-metal or metalloid to those atoms.", "Electrons between the atoms, as in an electride, count as an atom's unless the density has a maximum there."], "caution": "The crystal's structure or ground state is in some doubt; see the notes after the results.", "values": {"mean_charges_e": {"Ti": 1.47, "Pd": -1.13, "In": 0.23}, "charges_of_unlike_sites_e": {"Pd1": -0.88, "Pd2": -1.26}, "mean_basin_volumes_Å3": {"Ti": 10.8, "Pd": 20.5, "In": 21.4}}, "structure": {"cell": {"a": 4.481, "c": 21.742}, "sites": [["Ti", "6c", 0, 0, 0.3801], ["Pd", "3a", 0, 0, 0], ["Pd", "6c", 0, 0, 0.2606], ["In", "6c", 0, 0, 0.1302]], "relaxed_in": "r²SCAN", "starting_structure": "a calculated one from the Alexandria database"}, "ground_state": {"method": "r²SCAN", "program": "our DFT code", "energy_above_hull_meV_per_atom": 83, "magnetic_order": "antiferromagnetic", "kind_of_order_is_decided_in_this_method": false}, "notes_on_the_results": {"notes": ["The remaining notes are on the crystal's structure and ground state.", "The magnetic order is undecided, since the lowest states are too close to rank with confidence. Only some starts reach its moments, and DFT often gives such a metal moments that the real one lacks, so this one's may not be real."]}, "run_times": {"this_property": ["Our DFT code, r²SCAN single point with Bader charges (7 atoms, 864 k-points, spin-polarised): 4.7 min on 4 vCPUs (Intel Xeon)."]}}